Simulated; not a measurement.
{"formula": "AcMgGeI", "space_group": "R-3m", "property": "refractive index and optical absorption", "method": {"name": "r²SCAN+rVV10 by independent particles, moved to HSE06's gap, without excitons, local fields, phonons or spin–orbit coupling", "program": "dft", "known_error": "In our tests on 54 crystals with direct gaps over 1.2 eV, it missed the refractive index measured below the gap by 3% on average, while Abbe numbers were about a quarter too high, and absorption near the edge was often only half the measured."}, "notes": ["Local fields would lower the index and the absorption most for light polarised perpendicular to its layers. In our tests on four layered semiconductors, that index less the one within the layers was 0.2 to 0.6 too high, so a large birefringence may be half the real one, and a small one many times too small or of the wrong sign. If p, d or f levels of I form a band edge, spin–orbit coupling mixes them, which can brighten a weak or forbidden transition, though not one that parity forbids, and can shrink the spread between polarisations.", "The onsets share the error of HSE06's gap. In our tests on 150 semiconductors to which it gave 1 to 4 eV, HSE06 missed the measured gap by 0.3 eV on average, and was up to about 1 eV too narrow in ionic ones.", "Coordinates of k are in the reciprocal axes of the conventional cell.", "The remaining notes are on the crystal's structure and ground state.", "The gap in r²SCAN+rVV10 is typically 20 to 30% too narrow, by our tests."], "structure": {"cell": {"a": 4.581, "c": 44.294}, "sites": [["Ac", "6c", 0, 0, 0.0796], ["Mg", "6c", 0, 0, 0.3126], ["Ge", "6c", 0, 0, 0.375], ["I", "6c", 0, 0, 0.2047]], "relaxed_in": "r²SCAN+rVV10", "starting_structure": "a calculated one from the Alexandria database"}, "values": {"refractive_index_at_long_wavelengths": 3.03, "electronic_permittivity": 9.16, "refractive_index_at_589_nm": 4.01, "refractive_index_at_589_nm_by_polarisation": {"across c": 3.98, "along c": 4.09}, "birefringence_at_long_wavelengths": 0.141, "birefringence_at_589_nm": 0.115, "abbe_number": null, "onset_of_direct_absorption_at_1_per_μm_eV": 1.51, "onset_above_band_gap_eV": 0.17, "onset_of_direct_absorption_at_10_per_μm_eV": 2.04, "direct_absorption_at_589_nm_per_μm": 14, "efficiency_of_an_ideal_solar_cell_0.5_μm_thick_by_direct_absorption_percent": 27.2}, "ground_state": {"method": "r²SCAN+rVV10", "program": "dft", "energy_above_hull_meV_per_atom": 0, "magnetic_order": "none"}, "notes_on_the_results": {"notes": ["Every transition is moved up by 0.24 eV, which makes the least direct gap 1.50 eV, as in HSE06. The band gap in HSE06 is 1.34 eV, and without phonons nothing is absorbed between the two.", "The transition across r²SCAN+rVV10's least direct gap, at the zone-boundary point k = (0.5, 0, 0.5), is weak: its Kane energy 2|p|²/m is 0.43 eV, as a mean over polarisations (0.65 across c and 0.00 along c). The first transition at that point whose mean Kane energy is 1 eV or more lies 0.55 eV higher.", "Some polarisation reaches 1 per μm at 1.50 eV, and at 1.98 eV all of them do, a spread of 0.48 eV. By axis, it is first reached at 1.50 eV across c and 1.98 eV along c.", "Up to 8 eV, the mean ε₂, smoothed by 0.1 eV, has peaks of 14 at 2.5 eV and 10 at 4.7 eV.", "Light of 589 nm lies above the direct gap, so the index there is the real part of a complex one, which we haven't tested and which can change fast with the wavelength. The mean index doesn't rise from 656 nm to 486, where it is 3.69 and 3.51, so it has no Abbe number.", "Sunlight (AM1.5G) offers 35.0 mA/cm² above the band gap of 1.34 eV, of which a film 500 nm thick on a mirror, with no reflection at its front, absorbs 28.4 by direct transitions. With only the radiative loss of a perfect absorber with that gap, a film's efficiency would be 27.2%.", "Spin–orbit coupling, which is left out, narrows the band gap by 0.06 eV, but hardly changes the least direct one."]}, "run_times": {"this_property": ["HSE06 single point with band energies (8 atoms, 100 k-points, bands at 2 k-points): 38 s on 32 vCPUs (Intel Xeon).", "r²SCAN+rVV10 single point with independent-particle optics, 2 runs (8 atoms, 100 k-points): 74 s (1 k-point for the optics, 38 empty bands) and 11 min (71 empty bands, k·p interpolation between the k-points) on 4 vCPUs (Intel Xeon).", "Together these used 68 vCPU-minutes."]}}